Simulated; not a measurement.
{"material": "amorphous Zr₀.₈Ta₀.₂O₂.₁ on monolayer WSe₂", "family": "amorphous insulators on monolayer channels", "design": {"channel": "WSe2", "host": "Zr", "guest": "Ta", "share": 0.2, "nitrogen": 0}, "what": "one periodic stack of amorphous Zr₀.₈Ta₀.₂O₂.₁ and monolayer WSe₂, with two interfaces", "formula": "Ta8W12Zr32H8O88Se24", "method": "A stack is periodic, with one perfect trigonal prismatic sheet of 12 formula units between the two faces of a film of the insulator. The film was melted and quenched alone by the learned potential PET-MAD, with every mass set to 25 u, and four hydrogens on each face, which extra anions balance (two H₂O in an oxide). Restraints kept it within 21 Å, the anions apart, and each hydrogen on an anion near its face. That potential, with D3's dispersion, laid the sheet on the film and set the stack's height. Then r²SCAN+rVV10 relaxed its atoms for up to about eight steps at Γ, and r²SCAN at one other k-point lined up the sheet and the film's middle by the potentials at their atoms. The insulator's edges are medians over 6 cells of the glass alone, which PET-MAD quenched and r²SCAN relaxed. They are from PBE0 with 1/ε∞ of exact exchange, in one snapshot of PET-MAD's zero-point and 300 K vibrations. The sheet is cut from the 2H crystal, as r²SCAN+rVV10 relaxes that. Its edges are the free sheet's in HSE06, each moved as spin–orbit coupling moves r²SCAN's. The code is our DFT code, but for the crystal, the spin–orbit shifts and the glass's ε∞, which are VASP's.", "check_against_measurements": {"summary": "This method failed its check, against 20 barriers for holes by photoemission on MoS₂ and WS₂ of one or more layers. A change of insulator was 1.31 eV off (root mean square), where 0.5 was allowed and predicting no change gives 1.28. The values were 1.0 eV off, and the worst, one each of TiO₂ and ZnO, 2.5 eV. Three changes of channel on silica were 0.95 eV off, against 0.57. Six conduction edges by internal photoemission were from 0.4 eV too low to 1.4 eV too high. These figures are from before hydrogen was tethered to the anions in the melt. The channel's gap, which the barrier for electrons subtracts, is unchecked, as are the density, the permittivity and the bonds.", "properties": {}}, "caveats": ["The barriers rest on the dipoles of the film's faces, which the potential and the assumed amount of hydrogen set, and the standard errors leave that out. The potential feels no long-range field, and nothing keeps a film unpolarised. So a stack's barriers are for the film's middle, between faces whose own can differ by 2 eV. An insulator that is grown on a sheet may meet it quite differently, and its screening of the sheet's gap isn't included.", "A stack has a gap if r²SCAN gives it over 0.3 eV at its one k-point. The others are averaged in, and the mean is unsound if they are the majority.", "By our own rule, a cell is partly crystallised if its cations' strongest Bragg peak is over half a perfect crystal's. Glassy ones have 0.15 to 0.4 of it, and some lie between.", "The hybrid's gaps of these glasses can miss those of real films by about 2 eV either way. Silica's is 9.9 eV against a measured 8.9 (Afanas'ev and Stesmans, 2000).", "The quick quench leaves defects in some films, such as molecules of water, or silicon with under four anions."], "this_stack": {"electron_barrier_ev": 0.975, "hole_barrier_ev": 2.812, "r2scan_gap_at_one_k_point_ev": 2.271}, "mean_of_all_stacks": {"electron_barrier_ev": 0.844, "hole_barrier_ev": 2.943, "percent_with_a_gap": 100.0}, "partly_crystallised": false, "strongest_bragg_peak_of_the_cations": 0.282, "closest_pair_across_without_hydrogen": {"atoms": "Se–O", "angstrom": 3.03}, "hydrogens_on_no_anion": 0, "oxygens_with_two_or_more_hydrogens": 0, "quench_ps": 14.7, "structure_from_learned_potential": {"lattice_angstrom": [[11.424, 0.0, 0.0], [-5.712, 9.894, 0.0], [0.0, 0.0, 24.282]], "sites_fractional": [["W", 0.1792, 0.6568, 0.0561], ["Se", 0.8458, 0.3218, 0.9865], ["Se", 0.8447, 0.3239, 0.1233], ["W", 0.3462, 0.9895, 0.0569], ["Se", 0.0145, 0.6575, 0.9866], ["Se", 0.0119, 0.6555, 0.1242], ["W", 0.1793, 0.1555, 0.0571], ["Se", 0.8463, 0.8233, 0.9874], ["Se", 0.8461, 0.8229, 0.1245], ["W", 0.346, 0.4888, 0.0569], ["Se", 0.0139, 0.1567, 0.9879], ["Se", 0.0118, 0.1569, 0.1248], ["W", 0.5132, 0.8235, 0.0567], ["Se", 0.1801, 0.4898, 0.9882], ["Se", 0.1784, 0.4895, 0.1246], ["W", 0.5121, 0.321, 0.0567], ["Se", 0.1802, 0.99, 0.988], ["Se", 0.1785, 0.9882, 0.1252], ["W", 0.6801, 0.6571, 0.0558], ["Se", 0.346, 0.3213, 0.9895], ["Se", 0.3463, 0.3227, 0.1255], ["W", 0.8464, 0.9898, 0.0562], ["Se", 0.5118, 0.6554, 0.9883], ["Se", 0.5136, 0.6563, 0.1246], ["W", 0.6788, 0.1564, 0.0558], ["Se", 0.3474, 0.8238, 0.9883], ["Se", 0.3459, 0.8224, 0.125], ["W", 0.8473, 0.4899, 0.0545], ["Se", 0.5116, 0.1554, 0.9877], ["Se", 0.5131, 0.1556, 0.1254], ["W", 0.0127, 0.8225, 0.0559], ["Se", 0.6777, 0.4887, 0.9873], ["Se", 0.6817, 0.4897, 0.1226], ["W", 0.0116, 0.323, 0.0559], ["Se", 0.6796, 0.9893, 0.9881], ["Se", 0.68, 0.9907, 0.1247], ["O", 0.175, 0.2159, 0.3896], ["O", 0.8684, 0.8342, 0.8227], ["Zr", 0.9802, 0.2449, 0.6891], ["Zr", 0.2052, 0.4162, 0.361], ["Zr", 0.768, 0.7492, 0.541], ["Zr", 0.247, 0.7926, 0.7114], ["O", 0.595, 0.3845, 0.351], ["O", 0.0851, 0.1417, 0.8356], ["O", 0.9033, 0.0481, 0.7435], ["Zr", 0.0612, 0.9925, 0.5049], ["Ta", 0.244, 0.3719, 0.5669], ["Ta", 0.8637, 0.2731, 0.3029], ["O", 0.623, 0.8007, 0.5595], ["Zr", 0.5814, 0.3601, 0.5453], ["O", 0.9611, 0.7798, 0.5174], ["O", 0.6607, 0.2227, 0.4009], ["Zr", 0.8503, 0.7622, 0.3926], ["O", 0.2529, 0.7213, 0.8606], ["Zr", 0.4331, 0.8049, 0.3183], ["Zr", 0.5133, 0.6516, 0.427], ["O", 0.5088, 0.9978, 0.4704], ["O", 0.4972, 0.6861, 0.2651], ["O", 0.2461, 0.7775, 0.324], ["Zr", 0.4889, 0.4136, 0.7437], ["O", 0.0993, 0.4246, 0.8263], ["O", 0.1436, 0.5136, 0.3095], ["O", 0.1927, 0.2296, 0.6187], ["O", 0.8173, 0.3655, 0.837], ["O", 0.8841, 0.9607, 0.5436], ["O", 0.973, 0.6508, 0.8281], ["O", 0.7888, 0.0519, 0.4415], ["O", 0.0117, 0.2458, 0.3329], ["O", 0.6767, 0.8716, 0.6638], ["O", 0.3602, 0.2567, 0.7984], ["O", 0.4516, 0.1666, 0.5973], ["O", 0.8083, 0.1916, 0.5468], ["Zr", 0.0709, 0.6011, 0.3593], ["O", 0.1308, 0.4087, 0.5232], ["Zr", 0.7903, 0.5744, 0.6529], ["O", 0.739, 0.3769, 0.499], ["O", 0.5642, 0.4325, 0.4589], ["O", 0.468, 0.9978, 0.3545], ["O", 0.6911, 0.2209, 0.2702], ["O", 0.4563, 0.5083, 0.6825], ["O", 0.9043, 0.0818, 0.6365], ["Zr", 0.7406, 0.0203, 0.5823], ["O", 0.6259, 0.4152, 0.6871], ["O", 0.3192, 0.368, 0.3029], ["O", 0.4052, 0.3941, 0.5372], ["O", 0.5959, 0.2249, 0.7543], ["Zr", 0.8965, 0.3892, 0.5663], ["O", 0.5175, 0.9171, 0.2516], ["O", 0.165, 0.3518, 0.7231], ["Zr", 0.9815, 0.4753, 0.7876], ["O", 0.2262, 0.9731, 0.4623], ["O", 0.5512, 0.8406, 0.3924], ["O", 0.3925, 0.6106, 0.3543], ["O", 0.7916, 0.7278, 0.7188], ["O", 0.8058, 0.0817, 0.8501], ["Ta", 0.628, 0.0335, 0.4126], ["O", 0.1772, 0.1981, 0.5049], ["O", 0.6811, 0.5577, 0.5767], ["O", 0.9478, 0.5775, 0.6186], ["O", 0.3917, 0.6615, 0.4931], ["O", 0.9937, 0.3619, 0.6291], ["O", 0.3894, 0.759, 0.6576], ["O", 0.8763, 0.2869, 0.7468], ["Zr", 0.5182, 0.5348, 0.3043], ["Zr", 0.3853, 0.011, 0.5286], ["Zr", 0.186, 0.5972, 0.4825], ["O", 0.4126, 0.7657, 0.7525], ["O", 0.3067, 0.5354, 0.6074], ["O", 0.2642, 0.7802, 0.5434], ["O", 0.5477, 0.8189, 0.8738], ["Zr", 0.3386, 0.2735, 0.4541], ["Zr", 0.7152, 0.185, 0.8076], ["O", 0.3563, 0.4494, 0.4259], ["Zr", 0.0738, 0.7457, 0.5741], ["O", 0.8813, 0.7757, 0.6198], ["O", 0.878, 0.5647, 0.7346], ["O", 0.1943, 0.7308, 0.4252], ["O", 0.8406, 0.573, 0.4128], ["Zr", 0.3966, 0.1055, 0.7763], ["O", 0.6778, 0.102, 0.6597], ["O", 0.7172, 0.3515, 0.6067], ["Zr", 0.5476, 0.1965, 0.3229], ["O", 0.6253, 0.5285, 0.2454], ["Ta", 0.2713, 0.18, 0.3256], ["O", 0.0819, 0.0001, 0.6901], ["Ta", 0.5611, 0.925, 0.6972], ["O", 0.4463, 0.1958, 0.4956], ["Ta", 0.9106, 0.0191, 0.8176], ["Ta", 0.6936, 0.4056, 0.4219], ["O", 0.7619, 0.0973, 0.3419], ["Zr", 0.2219, 0.9081, 0.3831], ["O", 0.1049, 0.4778, 0.4147], ["Zr", 0.2381, 0.0862, 0.6419], ["Zr", 0.3203, 0.5551, 0.7057], ["O", 0.4002, 0.1837, 0.2749], ["O", 0.9531, 0.3151, 0.233], ["O", 0.3867, 0.1994, 0.6991], ["Zr", 0.2218, 0.3494, 0.8182], ["O", 0.518, 0.9554, 0.5758], ["O", 0.8442, 0.897, 0.3411], ["O", 0.0231, 0.5693, 0.5244], ["O", 0.1913, 0.9815, 0.5664], ["O", 0.9742, 0.9499, 0.4302], ["O", 0.0265, 0.7674, 0.365], ["O", 0.3697, 0.1616, 0.3839], ["O", 0.5035, 0.0629, 0.8371], ["O", 0.6511, 0.5292, 0.7988], ["O", 0.3824, 0.5056, 0.7787], ["O", 0.6313, 0.9851, 0.7666], ["O", 0.4328, 0.9999, 0.6982], ["O", 0.6407, 0.6393, 0.3657], ["Ta", 0.8244, 0.6598, 0.7847], ["O", 0.3192, 0.4307, 0.8869], ["Zr", 0.579, 0.2157, 0.6662], ["Zr", 0.8843, 0.9127, 0.6748], ["O", 0.2659, 0.9021, 0.7809], ["O", 0.1472, 0.5942, 0.7279], ["Zr", 0.4285, 0.7501, 0.5732], ["O", 0.1704, 0.8383, 0.6487], ["O", 0.8843, 0.4226, 0.3403], ["O", 0.71, 0.728, 0.461], ["O", 0.1475, 0.0015, 0.322], ["Zr", 0.9206, 0.0676, 0.3796], ["Zr", 0.4297, 0.8553, 0.8272], ["H", 0.5477, 0.735, 0.2331], ["H", 0.0498, 0.3742, 0.2354], ["H", 0.5762, 0.0135, 0.249], ["H", 0.6674, 0.5136, 0.214], ["H", 0.048, 0.7159, 0.8501], ["H", 0.6392, 0.8839, 0.8835], ["H", 0.4086, 0.5082, 0.886], ["H", 0.2368, 0.6398, 0.8791]]}, "structure_after_r2scan": {"lattice_angstrom": [[11.424, 0.0, 0.0], [-5.712, 9.894, 0.0], [0.0, 0.0, 24.282]], "sites_fractional": [["W", 0.176, 0.6217, 0.0583], ["Se", 0.8424, 0.2872, 0.9882], ["Se", 0.8409, 0.2885, 0.1264], ["W", 0.3428, 0.9546, 0.0585], ["Se", 0.0107, 0.6222, 0.9886], ["Se", 0.0085, 0.6205, 0.1266], ["W", 0.1759, 0.1212, 0.0586], ["Se", 0.8426, 0.7883, 0.9892], ["Se", 0.8427, 0.7874, 0.1272], ["W", 0.3415, 0.4532, 0.0583], ["Se", 0.0092, 0.121, 0.9896], ["Se", 0.0092, 0.1217, 0.1274], ["W", 0.5087, 0.7877, 0.0587], ["Se", 0.1749, 0.4542, 0.9898], ["Se", 0.1749, 0.4543, 0.1271], ["W", 0.5079, 0.2868, 0.058], ["Se", 0.1763, 0.9549, 0.9895], ["Se", 0.1755, 0.954, 0.1272], ["W", 0.6764, 0.6217, 0.058], ["Se", 0.3417, 0.2869, 0.9895], ["Se", 0.3426, 0.2876, 0.1276], ["W", 0.8434, 0.9545, 0.0586], ["Se", 0.5085, 0.6208, 0.9901], ["Se", 0.509, 0.6204, 0.1266], ["W", 0.6757, 0.1225, 0.0579], ["Se", 0.3435, 0.7884, 0.9898], ["Se", 0.3421, 0.7878, 0.1276], ["W", 0.8436, 0.4543, 0.0568], ["Se", 0.5084, 0.1209, 0.9891], ["Se", 0.5092, 0.1215, 0.1272], ["W", 0.0091, 0.7877, 0.058], ["Se", 0.6751, 0.4542, 0.9889], ["Se", 0.6774, 0.4535, 0.1252], ["W", 0.0074, 0.2873, 0.0583], ["Se", 0.6763, 0.9546, 0.9903], ["Se", 0.6762, 0.9556, 0.1272], ["O", 0.2, 0.2331, 0.3877], ["O", 0.8718, 0.8499, 0.8219], ["Zr", 0.9847, 0.2603, 0.6881], ["Zr", 0.2012, 0.4158, 0.3633], ["Zr", 0.7717, 0.7594, 0.5373], ["Zr", 0.2499, 0.8086, 0.7136], ["O", 0.6224, 0.3859, 0.3453], ["O", 0.0858, 0.1567, 0.836], ["O", 0.9092, 0.064, 0.7427], ["Zr", 0.0651, 0.006, 0.5006], ["Ta", 0.2542, 0.3846, 0.5616], ["Ta", 0.8883, 0.2994, 0.3088], ["O", 0.6274, 0.8085, 0.5582], ["Zr", 0.5944, 0.3784, 0.5379], ["O", 0.9651, 0.793, 0.5159], ["O", 0.6335, 0.208, 0.4064], ["Zr", 0.8411, 0.7645, 0.3888], ["O", 0.2775, 0.7474, 0.8526], ["Zr", 0.4186, 0.8129, 0.3171], ["Zr", 0.5074, 0.6557, 0.4237], ["O", 0.4887, 0.9831, 0.4753], ["O", 0.4968, 0.7206, 0.2591], ["O", 0.2266, 0.7576, 0.3264], ["Zr", 0.4926, 0.4243, 0.7446], ["O", 0.1074, 0.4445, 0.827], ["O", 0.0712, 0.4768, 0.3116], ["O", 0.2027, 0.2492, 0.6168], ["O", 0.8211, 0.3796, 0.8359], ["O", 0.8847, 0.972, 0.5413], ["O", 0.9774, 0.6659, 0.8292], ["O", 0.7594, 0.0374, 0.4455], ["O", 0.0089, 0.2407, 0.3461], ["O", 0.6825, 0.886, 0.6613], ["O", 0.3616, 0.2695, 0.7988], ["O", 0.4405, 0.1541, 0.6047], ["O", 0.8156, 0.2031, 0.546], ["Zr", 0.0443, 0.6052, 0.3682], ["O", 0.1411, 0.4252, 0.5202], ["Zr", 0.7893, 0.594, 0.6547], ["O", 0.7548, 0.3916, 0.4962], ["O", 0.5684, 0.4212, 0.4524], ["O", 0.4374, 0.9864, 0.361], ["O", 0.7282, 0.2762, 0.2737], ["O", 0.4648, 0.5249, 0.6836], ["O", 0.9104, 0.0968, 0.635], ["Zr", 0.7494, 0.0302, 0.5795], ["O", 0.6297, 0.4268, 0.6863], ["O", 0.3172, 0.3798, 0.2989], ["O", 0.4175, 0.4101, 0.5327], ["O", 0.5958, 0.2388, 0.7556], ["Zr", 0.8921, 0.3993, 0.566], ["O", 0.5082, 0.9724, 0.2614], ["O", 0.1689, 0.3663, 0.7224], ["Zr", 0.9874, 0.4915, 0.7875], ["O", 0.2167, 0.0084, 0.452], ["O", 0.5389, 0.84, 0.3878], ["O", 0.3767, 0.6134, 0.3471], ["O", 0.7959, 0.743, 0.7185], ["O", 0.8073, 0.0983, 0.8486], ["Ta", 0.6033, 0.0274, 0.4163], ["O", 0.1841, 0.2123, 0.5044], ["O", 0.6879, 0.5712, 0.5746], ["O", 0.9381, 0.5861, 0.6192], ["O", 0.3967, 0.6764, 0.4914], ["O", 0.9952, 0.376, 0.6285], ["O", 0.3954, 0.7698, 0.6579], ["O", 0.8822, 0.3039, 0.7462], ["Zr", 0.5057, 0.5591, 0.2958], ["Zr", 0.391, 0.0163, 0.5387], ["Zr", 0.1919, 0.6167, 0.4846], ["O", 0.4186, 0.7771, 0.7521], ["O", 0.3186, 0.5487, 0.6036], ["O", 0.2683, 0.7916, 0.5466], ["O", 0.5649, 0.7959, 0.8693], ["Zr", 0.3475, 0.273, 0.4512], ["Zr", 0.72, 0.2009, 0.8057], ["O", 0.3607, 0.4581, 0.424], ["Zr", 0.0709, 0.7559, 0.5758], ["O", 0.8844, 0.7914, 0.6182], ["O", 0.8821, 0.582, 0.7344], ["O", 0.1716, 0.7439, 0.4303], ["O", 0.8498, 0.5905, 0.4122], ["Zr", 0.3921, 0.1123, 0.7782], ["O", 0.6823, 0.1173, 0.6633], ["O", 0.7055, 0.3478, 0.602], ["Zr", 0.5583, 0.1902, 0.3173], ["O", 0.6162, 0.5469, 0.24], ["Ta", 0.2881, 0.1965, 0.3218], ["O", 0.0849, 0.0135, 0.6877], ["Ta", 0.5653, 0.9362, 0.696], ["O", 0.4458, 0.196, 0.502], ["Ta", 0.9121, 0.0345, 0.8172], ["Ta", 0.7101, 0.4066, 0.4136], ["O", 0.7509, 0.1139, 0.3438], ["Zr", 0.2206, 0.9189, 0.3802], ["O", 0.1284, 0.5051, 0.415], ["Zr", 0.2428, 0.1041, 0.6406], ["Zr", 0.3267, 0.5692, 0.7069], ["O", 0.4185, 0.2008, 0.2721], ["O", 0.9553, 0.2804, 0.238], ["O", 0.3875, 0.2111, 0.7006], ["Zr", 0.2264, 0.3624, 0.8199], ["O", 0.5269, 0.9652, 0.5804], ["O", 0.8235, 0.8945, 0.3379], ["O", 0.0283, 0.5818, 0.528], ["O", 0.1906, 0.9892, 0.5645], ["O", 0.9523, 0.9502, 0.4294], ["O", 0.0195, 0.7797, 0.3593], ["O", 0.3902, 0.1824, 0.379], ["O", 0.5052, 0.0624, 0.8344], ["O", 0.6553, 0.5434, 0.7984], ["O", 0.3857, 0.518, 0.7791], ["O", 0.6389, 0.9899, 0.7662], ["O", 0.4372, 0.0085, 0.7032], ["O", 0.6272, 0.6371, 0.3604], ["Ta", 0.8288, 0.6757, 0.7855], ["O", 0.3291, 0.4401, 0.8871], ["Zr", 0.5802, 0.2265, 0.6677], ["Zr", 0.8887, 0.9282, 0.6742], ["O", 0.2389, 0.9226, 0.7741], ["O", 0.1512, 0.6084, 0.729], ["Zr", 0.4348, 0.7559, 0.5737], ["O", 0.1731, 0.8446, 0.6486], ["O", 0.8699, 0.4049, 0.37], ["O", 0.6991, 0.7241, 0.4583], ["O", 0.1642, 0.0165, 0.3189], ["Zr", 0.8855, 0.0568, 0.3806], ["Zr", 0.4674, 0.8659, 0.828], ["H", 0.5488, 0.767, 0.2269], ["H", 0.0424, 0.3532, 0.2267], ["H", 0.5854, 0.002, 0.2376], ["H", 0.6623, 0.5156, 0.2162], ["H", 0.062, 0.7428, 0.8412], ["H", 0.6362, 0.837, 0.8961], ["H", 0.4152, 0.5229, 0.8871], ["H", 0.241, 0.6556, 0.8656]]}, "definitions": "The barrier for holes is the channel's valence edge less the insulator's, and that for electrons is the insulator's conduction edge less the channel's. By our own rule, the glass's valence edge passes over one filled level for every 20 anions, which in oxides usually puts it 0.2 to 0.7 eV under the highest, and with nitrogen can put it further. Its conduction edge passes over up to as many empty levels that are spread over fewer than ten atoms.", "run_times": ["r²SCAN and HSE06 on the channel in our DFT code, 2 runs (3 to 12 atoms): 24 to 45 s each on 16 vCPUs (AMD EPYC, Intel Xeon).", "melt, quench and vibrations of the glass with PET-MAD, 6 runs (93 atoms): 1,764 to 1,951 s each on 4 vCPUs (AMD EPYC).", "r²SCAN relaxation of the glass in our DFT code, 6 runs (93 atoms): 109 to 373 s each on 16 vCPUs (AMD EPYC, Intel Xeon).", "levels of the glass in our DFT code, once with HSE06 and twice with dielectric-dependent PBE0, 6 runs (93 atoms): 173 to 375 s each on 16 vCPUs (AMD EPYC).", "melt and quench of the film with PET-MAD, 16 runs (136 atoms): 1,748 to 2,314 s each on 4 vCPUs (AMD EPYC).", "relaxation of the sheet on the film with PET-MAD and D3, 16 runs (172 atoms): 433 to 1,012 s each on 4 vCPUs (AMD EPYC).", "r²SCAN+rVV10 relaxation of the stack in our DFT code, 16 runs (172 atoms): 80 to 228 s each on 16 vCPUs (AMD EPYC, Intel Xeon)."]}